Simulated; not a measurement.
{"material": "amorphous Si₃₈B₃₄Al₂₈ oxide", "nominal_atomic_percent": {"Al": 10.41, "B": 12.64, "O": 62.83, "Si": 14.13}, "how_its_cells_were_made": "The learned potential PET-MAD-S 1.6 cooled 6 melts of about 100 atoms (starting temperature 4200 to 4500 K) at 120 K/ps, with its pressure corrected to DFT's, to 45% of their starting temperature, and then to 300 K in a few ps. VASP, in r²SCAN+rVV10 without spin, then relaxed each glass's atoms and volume at 0 K. Springs kept the hot anions from pairing. So fast a quench leaves more disorder than a real glass has, and the composition may really crystallise or unmix.", "caution": "Some of these results are doubtful; see the notes after them.", "cell": "Number 5 of 6. One cell's values scatter about the glass's.", "atoms_in_the_cell": {"Al": 10, "B": 12, "O": 61, "Si": 14}, "structure": {"method": "A learned potential's quench, last relaxed in r²SCAN+rVV10 by our DFT code.", "cubic_cell_side_angstrom": 11.143, "positions_angstrom": {"Al": [[8.44, 4.87, 1.48], [0.98, 11.08, 8.53], [2.47, 10.42, 6.0], [10.34, 10.09, 6.79], [6.28, 8.98, 11.1], [5.26, 2.84, 7.99], [0.18, 3.58, 2.65], [9.35, 7.56, 0.08], [4.73, 3.68, 3.84], [10.63, 3.13, 0.07]], "B": [[1.31, 1.23, 1.42], [2.48, 7.76, 4.71], [3.12, 1.36, 4.91], [2.55, 5.57, 9.78], [2.73, 1.85, 7.42], [4.12, 8.92, 6.67], [9.07, 5.46, 5.41], [4.47, 6.68, 10.86], [5.53, 0.11, 9.33], [8.79, 9.75, 10.56], [7.38, 3.57, 3.38], [6.59, 5.38, 5.31]], "O": [[3.87, 10.18, 7.06], [6.89, 1.17, 1.28], [2.65, 6.91, 1.98], [0.51, 0.16, 1.15], [1.03, 10.17, 9.99], [6.34, 6.72, 5.2], [7.47, 3.67, 0.61], [4.91, 2.87, 0.45], [8.0, 8.62, 10.52], [1.68, 8.47, 3.83], [8.49, 10.89, 9.97], [9.28, 2.35, 6.21], [8.6, 6.51, 1.1], [6.12, 3.06, 2.82], [7.08, 9.19, 5.5], [5.15, 8.14, 6.97], [5.71, 10.17, 9.92], [3.01, 8.59, 5.72], [5.37, 3.99, 9.24], [10.35, 0.19, 8.19], [3.22, 9.58, 2.11], [10.69, 7.05, 10.34], [7.47, 11.0, 3.63], [3.78, 4.68, 2.85], [9.48, 10.39, 5.34], [9.99, 3.94, 1.53], [0.93, 8.73, 1.2], [9.94, 4.56, 4.85], [2.58, 1.04, 1.93], [9.97, 6.02, 8.11], [8.16, 2.65, 3.99], [2.95, 0.03, 4.3], [5.07, 7.84, 11.13], [8.26, 1.78, 8.47], [5.01, 0.22, 2.74], [0.98, 10.24, 6.89], [1.42, 5.76, 9.03], [0.84, 2.51, 1.24], [9.49, 6.73, 5.69], [6.56, 2.83, 6.88], [3.76, 2.33, 4.38], [9.96, 8.62, 7.56], [10.84, 2.44, 3.89], [2.77, 6.47, 4.54], [10.21, 1.68, 10.37], [10.65, 4.37, 10.06], [1.17, 4.92, 2.99], [2.94, 4.32, 10.26], [7.73, 4.8, 3.07], [6.69, 9.73, 1.45], [7.66, 7.41, 7.44], [5.66, 4.47, 5.01], [2.48, 1.18, 6.12], [3.33, 6.68, 10.05], [7.41, 0.49, 6.26], [4.99, 5.51, 0.2], [9.93, 9.45, 0.18], [7.84, 4.98, 5.77], [5.33, 1.22, 8.79], [2.02, 1.3, 8.42], [3.63, 2.8, 7.39]], "Si": [[7.85, 1.92, 6.89], [2.57, 5.67, 3.07], [9.29, 7.21, 7.25], [6.56, 11.07, 2.29], [9.35, 0.95, 9.27], [0.41, 9.95, 0.28], [2.11, 8.39, 2.23], [6.61, 7.87, 6.28], [9.59, 2.96, 4.75], [4.55, 4.14, 10.59], [3.46, 11.06, 2.68], [7.89, 10.55, 5.14], [10.98, 5.78, 9.39], [6.35, 2.7, 1.17]]}}, "density": {"method": "The volume that VASP's r²SCAN+rVV10 gave after the learned potential's quench.", "known_error": "It was 4% from the measured density (root mean square) in 45 oxide glasses and dense films.", "g_per_cm3": 2.12}, "thermal_conductivity": {"method": "Calculated by the harmonic theory of Allen and Feldman, in r²SCAN+rVV10 without spin, by our plane-wave PAW DFT code. That relaxed the cell's atoms again at its volume, to 0.003 eV/Å, and found its force constants by perturbation theory, at 500 eV and Γ. They were interpolated to 4×4×4 wavevectors, with the long-ranged forces of the Born charges. A mode's diffusivity sums its couplings to the others by the heat flux, and we gave that sum's delta function a Gaussian's standard deviation of 1.7 meV, which is four spacings of the lower half of the modes. The modes have Bose–Einstein statistics, and the structure is frozen at every temperature. Anharmonicity, the long free paths of sound waves, any electrons' heat and a film's interfaces are left out.", "known_error": "It usually reads low, and it failed its check on films. For about 55 bulk oxide glasses at room temperature, it gave a median 0.8 of the measured value, and 0.65 to 1.1 for eight in ten. About a quarter of those were measured as diffusivities, which we multiplied by our own heat capacities. For 19 oxide and nitride films the median was 0.8 too, but that range was 0.5 to 1.6, and it predicted the changes between one laboratory's films no better than assuming none. In–Zn and In–Ga–Zn oxides read 0.45 to 0.75, and no oxide of Hf or Zr could be checked. Other temperatures are nearly unchecked, and the cold values can be much lower still, as Si₃N₄'s was at 100 K.", "at_300_k_w_per_m_k": 0.764, "along_x_y_and_z_at_300_k_w_per_m_k": [0.765, 0.886, 0.64], "by_temperature_w_per_m_k": {"100 K": 0.391, "150 K": 0.532, "200 K": 0.633, "250 K": 0.708, "300 K": 0.764, "400 K": 0.841, "500 K": 0.89, "600 K": 0.922}}, "dielectric_response": {"method": "Perturbation theory in r²SCAN+rVV10 by our DFT code, on a shifted 2×2×2 mesh, with the ions' part from the harmonic modes at Γ. One soft mode can dominate that part in a cell.", "known_error": "These weren't themselves checked against measurements. In 356 oxide cells both constants were a median 2% above those of a method in VASP, whose static constant erred by about 25% against measured oxides. That one was 1.6 to 1.8 times too high for five of nine films with much La or Zr, and only 0.4 to 0.6 of the four highest measured constants, those of Nb₂O₅, SrTa₂O₆, LaLuO₃ and a bismuth borate.", "electronic_dielectric_constant": 2.17, "static_dielectric_constant": 3.99, "mean_born_charges_e": {"Al": 2.67, "B": 2.1, "O": -1.57, "Si": 3.15}}, "notes_on_the_results": {"caution": ["In this cell, as last relaxed in r²SCAN+rVV10 by our DFT code, boron has only two neighbours within 2 Å at 1 of 12 sites. The learned potential's fast quench often leaves such atoms, which a real glass needn't have. In r²SCAN+rVV10, cells with them typically have a harmonic mode at 1,800 to 2,100 cm⁻¹, which cells without them lack."]}, "run_times": ["r²SCAN+rVV10 relaxation, perturbation theory with a field and Allen–Feldman sums in our DFT code (97 atoms): 402 s on 16 vCPUs (AMD EPYC)."]}